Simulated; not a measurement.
{"formula": "Y2ScInC", "space_group": "P4/mmm", "property": "optical response and colour of a metal", "method": {"name": "r²SCAN", "program": "dft", "known_error": "In our tests on 21 metals, its reflectance near 633 nm missed the measured one by 4 percentage points in the median, but by 19 to 28 in copper, TiN and AuAl₂, and in an earlier test by 38 in VN."}, "notes": ["The spectrum is that of independent particles, without local fields or spin–orbit coupling. The free electrons' damping isn't calculated, but taken as 0.1 eV. The transitions between bands are smeared by 0.1 eV, and their lifetimes, which would smooth peaks and dips, are left out.", "A reflectance is a flat surface's at normal incidence, and the colour is that of its mirror reflection in daylight. They and ε are means over polarisations. The film is free-standing and has that mean ε, and the sunlight is AM1.5G. The sphere is far smaller than the wavelength, and a value for a range is a mean over photon energy. The dip is the lowest clear local minimum from 390 to 750 nm, and its place is only rough."], "caution": "Some of these results are doubtful; see the notes after them.", "values": {"unscreened_plasma_energy_of_free_electrons_eV": null, "polarisation_of_plasmon_and_onset": "none, as they are those of the mean ε", "lowest_plasmon_eV": null, "interband_onset_eV": null, "reflectance_percent": {"450 nm": 51, "550 nm": 50, "633 nm": 47, "650 nm": 47}, "permittivity_at_633_nm": {"ε1": 13, "ε2": 19}, "dip_in_reflectance": {"wavelength_nm": 500, "reflectance_percent": 46}, "interband_ε2": {"0.5 eV": 22, "0.75 eV": 17, "1 eV": 15, "1.25 eV": 14, "1.5 eV": 14, "2 eV": 20, "3 eV": 14, "5 eV": 7.2}, "colour_CIELAB": {"L*": 75, "a*": 0, "b*": -1, "C*": 1}, "sunlight_absorbed_by_an_opaque_piece_percent": 54, "daylight_through_a_10_nm_film_percent": 22, "width_of_hyperbolic_range_eV": 0.0, "absorption_of_a_small_sphere_in_water_um2_per_um3": {"400 to 700 nm": 13, "700 to 1350 nm": 4.2}, "mean_interband_ε2_from_800_to_2500_nm": 16}, "structure": {"cell": {"a": 4.913, "c": 4.583}, "sites": [["Y", "2e", 0, 0.5, 0.5], ["Sc", "1a", 0, 0, 0], ["In", "1c", 0.5, 0.5, 0], ["C", "1b", 0, 0, 0.5]], "relaxed_in": "r²SCAN", "starting_structure": "a calculated one from the Alexandria database"}, "ground_state": {"method": "r²SCAN", "program": "dft", "energy_above_hull_meV_per_atom": 18, "magnetic_order": "none"}, "notes_on_the_results": {"notes": ["In this method it is a semimetal, whose few free carriers depend on how the Fermi level is smeared. Their plasma energy comes out about 0.9 eV (0.7 across c and 1.2 along c), which is too rough to count as a value, and the plasmon gets none either.", "Up to 8 eV, the mean ε₂ of the transitions between bands has a local peak of 22 at 2.1 eV. It is already over 1 at 0.3 eV, the lowest energy that is looked at, so no onset is given.", "At 633 nm, by axis, ε is 16 + 23i across c and 6.7 + 12i along c. Depending on the polarisation, it reflects 51% across c and 40% along c, a contrast of 11 points.", "The absorption of a small sphere of it in water has no strong, clear peak between 0.5 and 5 eV, but rises to 68 μm² per μm³ by 5 eV. The sphere's plasmon needs ε₁ near −3.5 and a small ε₂.", "From 3.82 eV to 5.27 eV, ε₁ is negative for one polarisation and positive for another, and that is the widest of several such stretches. But to count as hyperbolic it has to be larger in size than ε₂ in both, and no such range is 0.05 eV wide. Within that stretch it comes nearest at 4.36 eV, where ε is −1.9 + 7.7i across c and 1.9 + 7.8i along c.", "The remaining notes are on the crystal's structure and ground state.", "The ground state's bands, in r²SCAN, touch or overlap only slightly, and that functional can close a real gap."]}, "run_times": {"this_property": ["r²SCAN single point with independent-particle optics (5 atoms, 588 k-points, 294-point k-mesh for the optics, 73 bands, k·p interpolation between the k-points): 30 s on 4 vCPUs (AMD EPYC)."]}}